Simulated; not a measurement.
{"formula": "Sr2Ir3AgSn4", "space_group": "P-4m2", "property": "electric field gradients and quadrupole couplings", "method": {"name": "r²SCAN", "program": "dft", "known_error": "In our tests on 74 crystals, 83 quadrupole couplings of various elements lay typically 10% from the measured ones, and within 25% four times in five, though small ones can be far off."}, "notes": ["Spin–orbit coupling is left out, which can move the gradients at and beside Ir and Sn. In our tests it moved some heavy elements' by next to nothing, and Bi's in Bi₂Se₃ by over half."], "caution": "Some of these results are doubtful; see the notes after them.", "structure": {"cell": {"a": 4.621, "c": 10.761}, "sites": [["Sr", "2g", 0, 0.5, 0.25], ["Ir", "1a", 0, 0, 0], ["Ir", "2g", 0, 0.5, 0.6257], ["Ag", "1b", 0.5, 0.5, 0], ["Sn", "1c", 0.5, 0.5, 0.5], ["Sn", "1d", 0, 0, 0.5], ["Sn", "2g", 0, 0.5, 0.8686]], "relaxed_in": "r²SCAN", "starting_structure": "a calculated one from the Alexandria database"}, "values": {"sites": null}, "ground_state": {"method": "r²SCAN", "program": "dft", "energy_above_hull_meV_per_atom": 45, "magnetic_order": "none"}, "notes_on_the_results": {"notes": ["The gradients are for atoms at rest. Vzz is the tensor's principal value of largest size, in 10²¹ V/m², and η its asymmetry. C_Q is the size of eQVzz/h, for ¹⁹¹Ir, which has spin 3/2 and Q = +816 mb (Stone, IAEA, INDC(NDS)-0833, 2021). A site's number counts its element's sites in the structure's order. None is given as a value, since a gradient at Ir didn't settle.", "The gradient at Ir1 didn't settle, since its Vzz of about +0.44 changes by 0.21 on a coarser mesh of k-points.", "At Ir2, Vzz = −4.86 along c (towards a neighbouring Sn) and η = 0.25, so ¹⁹¹Ir has C_Q = 95.8 MHz and its NQR line at 48.4 MHz.", "By Löwdin's projections, Ir2's d orbitals hold 8.27 electrons, and dxy + dx²−y² − (dxz + dyz)/2 − dz² is −0.01, with z along the axis of Vzz. These counts move charge from anions to cations, so they compare only between sites with like neighbours, and to about 0.03 electron. A positive imbalance makes Vzz more positive, but uneven p orbitals, which aren't counted, often outweigh it.", "Vzz at other sites: Sr +2.66, Ag +7.40, Sn1 −5.56, Sn2 −7.17, Sn3 +9.57.", "At another element's site that isn't called unsure, a coarser mesh of k-points may change the gradient by up to a quarter, or by 0.04 × 10²¹ V/m² where it is small."]}, "run_times": {"this_property": ["r²SCAN single point with electric field gradients (10 atoms, 1,690 k-points, 800 eV cutoff): 1.7 min on 16 vCPUs (AMD EPYC).", "r²SCAN single point with electric field gradients (10 atoms, 784 k-points, 800 eV cutoff): 3.6 min on 4 vCPUs (AMD EPYC).", "r²SCAN single point (10 atoms, 384 k-points): 47 s on 4 vCPUs (AMD EPYC).", "Together these used 45 vCPU-minutes."]}}